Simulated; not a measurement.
{"formula": "ScPt2Zn3", "space_group": "P6/mmm", "property": "Bader charges", "method": {"name": "r²SCAN, with Bader's analysis of the density", "program": "our DFT code", "known_error": "In our tests on over 100 crystals, our DFT code's and VASP's mean charges of an element differed by 0.01 e in the median, and by about 0.3 e at most, in perchlorates, where our DFT code's match a calculation with all the electrons."}, "notes": ["A Bader charge is not an oxidation state: in a salt it's usually smaller, and in an alloy it also counts how the atoms share the space.", "Our own script averages the atoms' charges, and gives any maximum of the density on a bond between two like atoms of a non-metal or metalloid to those atoms.", "Electrons between the atoms, as in an electride, count as an atom's unless the density has a maximum there.", "The values leave out spin–orbit coupling."], "structure": {"cell": {"a": 5.105, "c": 4.283}, "sites": [["Sc", "1a", 0, 0, 0], ["Pt", "2c", "1/3", "2/3", 0], ["Zn", "3g", 0.5, 0, 0.5]], "relaxed_in": "r²SCAN", "starting_structure": "a calculated one from the Alexandria database"}, "values": {"mean_charges_e": {"Sc": 1.67, "Pt": -1.17, "Zn": 0.22}, "mean_basin_volumes_Å3": {"Sc": 12.3, "Pt": 21.4, "Zn": 13.9}}, "ground_state": {"method": "r²SCAN", "program": "our DFT code", "energy_above_hull_meV_per_atom": 42, "magnetic_order": "none"}, "run_times": {"this_property": ["Our DFT code, r²SCAN single point with Bader charges (6 atoms, 1,200 k-points): 19 s on 4 vCPUs (AMD EPYC)."]}}